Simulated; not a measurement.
{"formula": "CsOs(PO4)2", "space_group": "P-3", "property": "electric field gradients and quadrupole couplings", "method": {"name": "r²SCAN", "program": "dft", "known_error": "These runs use the DFT code's usual PAW data, as the ground state did."}, "notes": ["The gradients are for atoms at rest. Vzz is the tensor's principal value of largest size. A coupling is the size of eQVzz/h, for the isotope's tabulated quadrupole moment Q (Stone, IAEA, INDC(NDS)-0833, 2021). A site's number counts its element's sites in the structure's order.", "Spin–orbit coupling is left out, which can move the gradients at and beside Os. In our tests it moved some heavy elements' by next to nothing, and Bi's in Bi₂Se₃ by over half.", "We haven't compared a gradient at Os with measurement, so the known error doesn't cover it.", "The gradients are those of the magnetic state, whose order, uneven filling of the orbitals or slight distortion can give a site a gradient or an asymmetry that the structure's symmetry forbids. Where it makes a site's atoms differ, the largest is given. An NQR line leaves out the hyperfine field of that order, which would split it.", "The gradient at Os depends on how its open d shell is filled, which spin–orbit coupling, left out here, can change. In our tests on four salts of Fe with nearly degenerate d orbitals, the splittings were mostly 1.6 to 3 times too large.", "The remaining notes are on the crystal's structure and ground state.", "With spin–orbit coupling a gap in r²SCAN is usually too narrow, so it needn't be nearer the real one than the gap without.", "The magnetic orders were compared without spin–orbit coupling, which is strong on Os, and can change which is lowest.", "r²SCAN can choose the wrong magnetic order, or give one to a crystal that really has none."], "caution": "The crystal's structure or ground state is in some doubt; see the notes after the results.", "values": {"sites": {"Cs": {"Vzz_1e21_V_per_m2": 6.7, "asymmetry": 0.02, "isotope": "133Cs", "quadrupole_coupling_size_MHz": 0.556, "highest_NQR_line_MHz": 0.119}, "Os": {"Vzz_1e21_V_per_m2": -2.95, "asymmetry": 0.45, "Vzz_axis": "at 50° to its shortest bond (to O)", "isotope": "189Os", "quadrupole_coupling_size_MHz": 61.3, "highest_NQR_line_MHz": 31.6}, "P": {"Vzz_1e21_V_per_m2": -5.77, "asymmetry": 0.01}, "O1": {"Vzz_1e21_V_per_m2": 7.08, "asymmetry": 0.01, "isotope": "17O", "quadrupole_coupling_size_MHz": 4.38, "highest_NQR_line_MHz": 1.32}, "O2": {"Vzz_1e21_V_per_m2": 11.5, "asymmetry": 0.28, "isotope": "17O", "quadrupole_coupling_size_MHz": 7.14, "highest_NQR_line_MHz": 2.11}}}, "structure": {"cell": {"a": 4.87, "c": 9.174}, "sites": [["Cs", "1a", 0, 0, 0], ["Os", "1b", 0, 0, 0.5], ["P", "2d", "1/3", "2/3", 0.3138], ["O", "2d", "1/3", "2/3", 0.1524], ["O", "6g", 0.0598, 0.3491, 0.3763]], "relaxed_in": "r²SCAN", "starting_structure": "a calculated one, made by putting other elements into a structure from the Materials Project or the Crystallography Open Database and relaxing it with the learned potential PET-OMat"}, "ground_state": {"method": "r²SCAN", "program": "dft", "energy_above_hull_meV_per_atom": 0, "magnetic_order": "antiferromagnetic"}, "notes_on_the_results": {"notes": ["By Löwdin's projections in the DFT code, Os's d orbitals hold 5.59 electrons, and dxy + dx²−y² − (dxz + dyz)/2 − dz² is −0.02, with z along the axis of Vzz. These counts move charge from anions to cations, so they compare only between sites with like neighbours, and to about 0.03 electron. A positive imbalance makes Vzz more positive, but uneven p orbitals, which aren't counted, often outweigh it.", "The remaining notes are on the crystal's structure and ground state.", "A non-collinear magnetic order, of which none was calculated, is likely to be lower.", "In its magnetic order, a distortion shifts atoms by up to 0.01 Å, which is averaged out in the structure that is given.", "Without a U, the gap in r²SCAN of a compound with moments on an open d shell can be several times too narrow."]}, "run_times": {"this_property": ["r²SCAN single point with electric field gradients (24 atoms, 128 k-points, spin-polarised): 30 s on 16 vCPUs (Intel Xeon).", "r²SCAN single point (24 atoms, 128 k-points, spin-polarised): 47 s on 16 vCPUs (Intel Xeon).", "Together these used 21 vCPU-minutes."]}}